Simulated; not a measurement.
{"formula": "BiCuP2Se6", "space_group": "P-31c", "property": "point defect", "of": {"defect": "P vacancy"}, "method": {"name": "r²SCAN+rVV10 supercell at one k-point, searched from several starting structures in PBEsol, corrected for its size, and set against HSE06's band edges", "program": "VASP 6.6.1, with our DFT code for the band edges and the permittivity, and pydefect 0.10.1 for the correction"}, "notes": ["Charges from +1 to −3 were calculated, in a supercell of 60 atoms whose images lie 11.3 Å apart. There, at one mean-value k-point, away from Γ, VASP relaxed 45 defect structures with PBEsol, and then, with r²SCAN+rVV10, the best at each charge that the defect held. A relaxation stops, often at its first step in the second functional, once it is predicted to gain under 4 meV more in the first or 8 meV in the second, and that gain is counted. One that runs out of steps may have up to 50 meV left. The size correction (after Kumagai and Oba) uses a static permittivity taken as 11 to 88 by axis. In our DFT code's perturbation theory with r²SCAN a polar vibration is imaginary, at 34i cm⁻¹, so the crystal has no static permittivity of its own, and that vibration is taken as real and very soft.", "The remaining notes are on the crystal's structure and ground state.", "The ground state's band edges weren't searched for again with spin–orbit coupling, so its gap with that may be too wide. The ground state's two gaps alone don't show whether spin–orbit coupling has inverted the bands.", "r²SCAN+rVV10 puts Cu's and Ag's filled d levels too high, so such a compound's gap is typically 0.6 to 1.1 eV too narrow, and can close.", "With spin–orbit coupling a gap in r²SCAN+rVV10 is usually too narrow, unless the bands are inverted, so it needn't be nearer the real one than the gap without."], "caution": "Some of these results are doubtful; see the notes after them.", "structure": {"cell": {"a": 6.539, "c": 13.308}, "sites": [["Bi", "2c", "1/3", "2/3", 0.25], ["Cu", "2a", 0, 0, 0.25], ["P", "4f", "1/3", "2/3", 0.6649], ["Se", "12i", 0.0299, 0.3261, 0.6203]], "relaxed_in": "r²SCAN+rVV10", "starting_structure": "a calculated one from the Materials Project"}, "values": {"stable_charges": null, "transition_levels": null, "formation_energy_with_fermi_level_at_valence_band_top_eV": null, "formation_energy_with_fermi_level_in_mid_gap_eV": null}, "ground_state": {"method": "r²SCAN+rVV10", "program": "our DFT code", "energy_above_hull_meV_per_atom": 18, "magnetic_order": "none"}, "notes_on_the_results": {"notes": ["By its imaginary polar vibration the perfect crystal would distort at 0 K, and these numbers are for the undistorted form.", "The band edges are HSE06's, by our DFT code, 1.7 eV apart. Aligned by the mean electrostatic potential, HSE06's valence-band top lies 0.57 eV below r²SCAN+rVV10's, and its conduction-band bottom 0.17 eV above r²SCAN+rVV10's, whose gap is 0.94 eV with the supercell's settings. These values leave out spin–orbit coupling, which narrows the ground state's gap by 0.24 eV. Unless it is said below, a deep level stays put while those edges move, so its depth changes by that edge's shift.", "The defect's levels aren't settled, since at a charge of −2 the whole cell rearranged. Started from the same rearrangement, the perfect supercell falls by 0.14 eV in PBEsol, so at the search's rough settings the crystal itself isn't stable.", "The study goes on without counting those runs of the defect, so none of the numbers below is settled. As the Fermi level rises through the gap, the defect's charge goes from +1 to −1, then −3. (+1/−1) isn't settled: at a charge of 0, its hole might trap itself in so polar a crystal, and no distortion that would trap it was calculated. Whatever that state's energy, the charges +1 and −1 cross 0.72 eV above the valence-band top and 0.97 eV below the conduction-band bottom, so the acceptor level is at least that deep. The charge of +1 may not be stable at all, since the state at a charge of 0 may lie lower. (−1/−3) lies 1.17 eV above the valence-band top and 0.52 eV below the conduction-band bottom. It takes more than one electron at once, but there the charge −2 lies 0.09 eV higher, so near that a negative U isn't shown.", "At a charge of −3, one P atom nearby moves 1.2 Å, to lie between two empty sites, and then has 6 Se at 2.43 to 2.47 Å. At a charge of −1, one Se atom nearby moves 1.6 Å towards the site, and then has 1 P at 2.27 Å and 1 Se at 2.42 Å. At a charge of +1, one Se atom nearby moves 2.2 Å, into the empty site, and then has 1 P at 2.36 Å and 2 Se at 2.47 to 2.52 Å.", "Formation energy, not settled: 1.29 eV with the Fermi level in mid-gap (0.69 eV at the valence-band top and −0.59 eV at the conduction-band bottom), under the conditions of growth that favour the defect most, with a chemical potential, counted from the element at 0 K, of −0.11 eV for P, in equilibrium with solid PSe from the Materials Project, solid Cu₃PSe₄ from the Materials Project and solid Cu₂PSe₄ from OQMD. Where the energy is below zero, the defect would form until it had moved the Fermi level. These energies put the crystal 18 meV per atom above its competing phases of other formulas, which is within the functional's error, so it is taken as level with them, which narrows the chemical potentials' range or fixes them.", "At a charge of −3 the defect can capture a hole from the valence-band top, which frees 1.08 eV. Its luminescence isn't settled, since its levels aren't, so these numbers are only for information. The atoms then move, by 15.7 amu^½ Å in mass-weighted distance, and give 0.30 eV to phonons, so the emission peaks at 0.78 eV. Of that relaxation, 0.17 eV is the correction for the cell's size, mostly for the ions' polarisation beyond it. The motion and its forces are only those within the cell. By the forces that set off that motion, the phonons' mean energy is 14 meV, and so the Huang–Rhys factor is 22. That makes the band 0.15 eV wide at half its height in the cold, and 0.30 eV at 300 K. The two states' parabolas cross 0.50 eV up, which is the classical barrier to capture without light. Any error in HSE06's gap passes into these energies. This capture is at the level (−2/−3), 1.08 eV above the valence-band top and 0.61 eV below the conduction-band bottom. That isn't among the levels above, since the state at a charge of −2 misses being stable by 0.09 eV where it comes nearest. In that state, with one unpaired electron and 72% of the atoms' spin on one Cu and two Se, one P atom nearby moves 1.1 Å, to lie between two empty sites, and then has 6 Se at 2.43 to 2.46 Å.", "At a charge of +1, 0, −1, −2 and −3 at least one starting structure didn't settle, or rearranged the whole cell, and is left out. At the higher charges, the vacancy's holes can bond the anions around it in many ways. So further starting structures brought those anions together, or moved one towards the empty site. The most promising new structures, if any, were also relaxed in r²SCAN+rVV10, and count where it finds them clearly lower. A still lower one isn't ruled out.", "These further numbers aren't settled. A state at a charge of 0 isn't counted, since a carrier might trap itself more deeply. Another state at a charge of −2 isn't counted, since the whole cell rearranged. If they are counted, then by r²SCAN+rVV10's own states, at +1, 0, −1, −2 and −3, the metastable (0/−1) lies 0.71 eV above the valence-band top, (−1/−2) lies 0.58 eV below the conduction-band bottom and (−2/−3) lies 0.45 eV below the conduction-band bottom. A rearranged cell's energy may include the 0.14 eV that the perfect supercell gains too.", "At a charge of +1 it has in effect become Se on P's site beside a vacancy of Se. No barrier to that change was calculated, so a plain vacancy may persist, with other levels. Only the nearest neighbours are listed, so longer bonds may be left out.", "The remaining notes are on the crystal's structure and ground state.", "Another structure of this formula, a measured one (COD 4327329) in space group R-3, lies 12 meV per atom below the crystal."], "on_the_method": {"known_error": "This sort of defect wasn't checked systematically, but donors' levels deeper than 0.1 eV were 0.4 eV from measured ones on average, and anion vacancies' 0.6 eV; formation energies were 0.5 eV off for Schottky and Frenkel pairs, nearly all in halides, and a like calculation of neutral oxygen vacancies was 0.8 eV off."}}, "run_times": {"this_property": ["Our DFT code, r²SCAN single point, 2 runs (20 atoms): 20 s (32 k-points) and 26 s (108 k-points) on 4 vCPUs (AMD EPYC).", "Our DFT code, r²SCAN single point with band energies, 3 runs (20 atoms, 75 k-points): from 12 s (bands at 12 k-points) to 15 s (bands at 36 k-points) on 16 vCPUs (AMD EPYC), summing to 40 s.", "Our DFT code, HSE06 single point with band energies (20 atoms, 32 k-points, bands at 3 k-points): 3.4 min on 16 vCPUs (AMD EPYC).", "Our DFT code, r²SCAN single point with band energies (20 atoms, 48 k-points, bands at 4 k-points): 23 s on 4 vCPUs (AMD EPYC).", "Our DFT code, r²SCAN DFPT Γ-point phonons, permittivity and Born charges with their ground state (20 atoms, 75 k-points, further k-points of its own for the field's response): 3.4 min on 16 vCPUs (AMD EPYC).", "Our DFT code, r²SCAN DFPT Γ-point phonons with their ground state (20 atoms, 256 k-points): 4.0 min on 16 vCPUs (AMD EPYC).", "pydefect, finite-size charge corrections, 53 runs: 2 to 5 s each on 4 vCPUs (AMD EPYC), summing to 2.7 min.", "Its runs, timed or not, include those on the perfect crystal, and any on an element, but not those behind its hull of competing phases."]}}